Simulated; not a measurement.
{"formula": "Sr3NiRhO6", "space_group": "R-3c", "property": "vacancy", "of": {"defect": "O vacancy", "charge": 0}, "method": {"name": "r²SCAN+U (U = 2.4 eV on Ni) supercell, relaxed in a fixed cell", "program": "dft", "known_error": ""}, "notes": ["It is in a ferrimagnetic supercell of 66 atoms that repeats every 9.6 Å.", "The crystal is a metal, so the vacancy's electrons weren't started on chosen atoms, where a U might hold them.", "With a U, the energy of elemental O has a shift that is fitted to measured formation enthalpies.", "In the compound the chemical potential of O is at most its element's, and wherever it is lower, the vacancy costs less by as much.", "This functional tends to spread electrons and holes that may really be localised, with a distortion and a deep level, and no starting structure was made to localise a single one.", "Only the neutral defect was calculated, though in a crystal with a gap a charged one may cost less.", "The remaining notes are on the crystal's structure and ground state.", "r²SCAN+U can choose the wrong magnetic order, or give one to a crystal that really has none."], "caution": "The crystal's structure or ground state is in some doubt; see the notes after the results.", "values": {"formation_energy_with_its_atom_put_in_its_element_eV": 3.03, "the_same_with_no_atom_moved_eV": 4.0, "element_as": "O₂'s fitted energy", "change_of_net_moment_muB": 2.0}, "structure": {"cell": {"a": 9.592, "c": 11.057}, "sites": [["Sr", "18e", 0.3657, 0, 0.25], ["Ni", "6a", 0, 0, 0.25], ["Rh", "6b", 0, 0, 0], ["O", "36f", 0.0259, 0.174, 0.3863]], "relaxed_in": "r²SCAN+U (U = 2.4 eV on Ni)", "starting_structure": "a calculated one from the Materials Project"}, "ground_state": {"method": "r²SCAN+U", "program": "dft", "energy_above_hull_meV_per_atom": 3, "magnetic_order": "ferrimagnetic", "kind_of_order_is_decided_in_this_method": false}, "notes_on_the_results": {"notes": ["A magnetic order or a slight distortion makes its O atoms unlike, and this is the cheapest that was calculated.", "Relaxing moves the nearest atoms: 1 Rh by 0.04 Å inwards; 1 Ni by 0.25 Å outwards.", "The crystal's gap in r²SCAN+U is 0.07 eV, and the vacancy leaves 1.4 electrons in the conduction band or near it, and 0.4 holes in the valence band or near it. In so small a cell, the vacancy's energy can lie 0.5 eV from a lone one's.", "A learned potential (PET-OMat) gave DFT its first guesses, and found no other low minimum by pushing the atoms around this vacancy. Also relaxed: another O from its first guess, at the same energy (its largest move is O's 0.33 Å and its highest filled level lies about 0.1 eV above the valence band); a third O from its first guess, 0.08 eV higher (its largest move is Ni's 0.32 Å and its highest filled level lies about 0.1 eV above the valence band); another O from the undistorted crystal, 0.17 eV higher (its largest move is O's 0.27 Å and its highest filled level lies about 0.1 eV above the valence band); a third O from the undistorted crystal, 0.23 eV higher.", "The remaining notes are on the crystal's structure and ground state.", "The magnetic order is undecided, since the lowest states are too close to rank with confidence.", "In its magnetic order, a distortion strains the crystal by up to 0.8% and shifts atoms by up to 0.04 Å, which is averaged out in the structure that is given.", "The crystal has moments on Rh, which has no U, and in our tests on such compounds so narrow a gap in r²SCAN+U was typically a seventh of HSE06's.", "The ground state leaves out spin–orbit coupling, which is strong on Rh, and can change or remove the moments, and with them the order and any gap."]}, "run_times": {"this_property": ["The learned potential PET-OMat, relaxations of a supercell with a vacancy (65 atoms, 3 defect positions): 56 s on 16 vCPUs (AMD EPYC).", "r²SCAN+U relaxation in a fixed cell, 6 runs (18 k-points, spin-polarised): from 2.6 min (65 atoms, 6 steps) to 5.8 min (65 atoms, 12 steps) on 16 vCPUs, summing to 21 min.", "r²SCAN+U single point, 5 runs (spin-polarised): from 15 s (22 atoms, 54 k-points) to 1.7 min (65 atoms, 18 k-points) on 16 vCPUs (AMD EPYC), summing to 6.3 min.", "r²SCAN+U single point, 4 runs (180 k-points, spin-polarised): from 7.3 min to 9.4 min (both of those: 65 atoms) on 32 vCPUs (AMD EPYC), summing to 32 min.", "Together these used 25 vCPU-hours.", "Its runs, timed or not, include those on the perfect crystal, but not any shared ones behind its element's energy."]}}